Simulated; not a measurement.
{"formula": "AlTe", "space_group": "P6_3/mmc", "property": "large polarons", "method": {"name": "r²SCAN+rVV10, by Fröhlich's model and Feynman's solution of it, from the band masses, the Born charges and the vibrations at Γ, with the response to a field in r²SCAN", "program": "dft", "known_error": "In our tests on six simple semiconductors and halides, the electrons' coupling lay within 20% of the value that follows from measurements in five (listed by Devreese, arXiv:cond-mat/0004497) and was half of it in CuCl (whose measured phonon we took from memory), and holes, edges of d or f bands and compounds of Pb, Bi or Po weren't tested."}, "notes": ["Spin–orbit coupling is left out. Where an edge is made of the levels of Te, other than s levels, it can change that carrier's mass severalfold, and the other values change with the mass.", "Masses are in electron masses, at the polar phonons' energy from each band edge, and α is the Fröhlich coupling. The model leaves out short-range forces, which can trap a carrier whatever its α.", "The remaining notes are on the crystal's structure and ground state.", "Without spin–orbit coupling, a narrow gap in r²SCAN+rVV10 of a compound of Sb, Te, Hg or Tl can be too wide as well as too narrow."], "caution": "Some of these results are doubtful; see the notes after them.", "structure": {"cell": {"a": 4.08, "c": 17.404}, "sites": [["Al", "4f", "1/3", "2/3", 0.1764], ["Te", "4f", "1/3", "2/3", 0.6035]], "relaxed_in": "r²SCAN+rVV10", "starting_structure": "a calculated one, made by putting other elements into a structure from the Materials Project or the Crystallography Open Database and relaxing it with the learned potential PET-OMat"}, "values": {"electron_frohlich_coupling": 0.292, "electron_polaron_binding_meV": 10, "electron_polaron_mass_m_e": 0.47, "hole_frohlich_coupling": 0.355, "hole_polaron_binding_meV": 13, "hole_polaron_mass_m_e": 0.43, "mean_longitudinal_polar_phonon_meV": 36}, "ground_state": {"method": "r²SCAN+rVV10", "program": "dft", "energy_above_hull_meV_per_atom": 2, "magnetic_order": "none"}, "notes_on_the_results": {"notes": ["ε∞ is 7.07 and ε₀ is 8.49, and 1/ε∞ − 1/ε₀, as a mean over directions, is 0.0226. The longitudinal polar modes that screen most lie at about 36 meV.", "Electrons, at K: the conductivity mass is 0.44, and α uses ⟨√m⟩² = 0.44. Summed over the polar modes, α is 0.29, and with a mean phonon of 36 meV the length √(ħ/2mω) is 15.5 Å. The polaron is bound by 10.5 meV, and its mass is 0.47. Another valley at M, 0.05 eV further from the gap, is left out.", "Holes, at Γ: the conductivity mass is 0.39, and α uses ⟨√m⟩² = 0.57. Summed over the polar modes, α is 0.35, and with a mean phonon of 36 meV the length √(ħ/2mω) is 13.6 Å. The polaron is bound by 12.8 meV, and its mass is 0.43. With the band's anisotropy, the coupling is taken to add to the polaron's mass as α = 0.50 would in a round band. By direction and band, the masses run from about 0.15 to 1.6 or more, so one mass stands for them only roughly.", "The lowest vibration at Γ, at 18 cm⁻¹, is too near zero to tell whether the crystal would distort.", "With so narrow a calculated gap, ε∞ and a light band's mass can be far off, and the polarons' values with them."]}, "run_times": {"this_property": ["r²SCAN+rVV10 finite-difference Γ-point phonons with their ground state (8 atoms, 98 k-points): 14 s on 16 vCPUs (AMD EPYC).", "r²SCAN DFPT permittivity and Born charges with their ground state (8 atoms, 98 k-points, 243-point k-mesh for the density and further k-points of its own for the field's response): 27 s on 16 vCPUs (AMD EPYC).", "r²SCAN+rVV10 single point with band energies, 5 runs (8 atoms, 72 k-points): from 8 s (bands at 5 k-points) to 13 s (bands at 56 k-points) on 4 vCPUs (AMD EPYC), summing to 50 s.", "Together these used 14 vCPU-minutes."]}}